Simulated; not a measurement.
{"film": "amorphous In–Zn oxide (In:Zn = 1:5)", "defect": "one added H", "method": "Plane-wave PAW DFT in VASP 6.6.1, with the potentials In_d, Ga_d_GW, Zn, O and H, at 450 eV, in a periodic amorphous cell of about 72 metal atoms, made self-consistent at the one k-point (¼, ¼, ¼). Each run begins with a rough one in PBEsol, which in a charged cell gives a BRMIX warning, as it starts from neutral atoms. Every run is a single point at a structure that r²SCAN relaxed in our DFT code, in a cell that a learned potential had quenched. A defect's structure is a minimum from a search about one site. It needn't be the lowest there, nor its charge the stable one. The cell has one defect for about 100 O, and a uniform background cancels any charge. Its O are matched to the perfect film's by the least movement, which also names any vacant site, and a distance from the defect is from the nearest of that site and its H. r²SCAN and LAK are meta-GGAs, and HSE06 is a screened hybrid. A shift is a core electron's binding energy, as XPS sees it, less its element's mean in the perfect cell. An initial-state shift has no hole, and is that of the depth of r²SCAN's 1s level, for the metals too. A shift with the hole comes from the cost in total energy of taking an electron from one atom's O 1s, In 3d, Ga 2p or Zn 2p shell and out of the cell, while the valence electrons relax, without spin, and the atoms and the other core electrons are held. That cost less the 1s level's depth is set against its mean over eight O, or two atoms of that metal, drawn at random from the perfect cell, and the difference is added to the initial-state shift. A defect's cell is aligned with the perfect one on the levels of the half of the atoms that lie furthest from the defect. The atoms described are any hydroxyl's O, the nearest metal to any H on metal and, where electrons are trapped, the nearby metal or pair of metals whose spheres gain most s electrons in r²SCAN. Beside an H, those must also match the metals that hold the electrons in our DFT code. If that leaves no O or no metal, the most changed one is added, which is that within 4 Å whose 1s level the defect moves most, up or down. In, Ga and Zn count as bonded to O within 2.65, 2.35 and 2.5 Å, and to H within 2.45, 2.2 and 2.25, and H to O within 1.3.", "film's_making": "The film is modelled by 6 cubic, periodic and stoichiometric cells of 150 atoms, with no surface and no hydrogen of their own. A learned potential cooled each from a melt, at 30 K/ps from 1,900 to 700 K, at no pressure. Most compositions were cooled more slowly, but those like this one then tend to crystallise. 2 more of this film's cells were dropped for beginning to crystallise. r²SCAN relaxed the cells to zero pressure, though a cube keeps a shear stress of about 1 GPa, and aged them: it put a vacancy (neutral, and +2) or a proton at each O, or a hydride beside each metal atom, relaxed, undid that and relaxed again, and kept any form that was over 0.04 eV lower with no O–O or metal–metal bond. A wider search can still find lower ones. A sputtered or ALD film isn't made so, and its structure may differ.", "known_errors": "An initial-state shift can have the wrong sign beside a defect: in our first 450 or so defects, r²SCAN's hole added 0.4 to 1.0 eV at a hydroxyl, and took 0.3 to 1.0 eV from a metal with trapped electrons, 0.2 ± 0.1 from a hydride's metal and 0.1 ± 0.2 from an O beside a vacancy. Beside a charged defect that was alone, with no free carriers, the shifts would be roughly 0.2 eV higher for each positive charge and lower for each negative one, which can be 100% of them, and that isn't added. The few drawn atoms leave the zero of the shifts with a hole unsure by about 0.04 eV, or 8% of a shift of 0.5 eV. In five defects' cells, a cutoff of 600 eV or four k-points moved r²SCAN's shifts by at most 0.01 eV, or 2% of their mean size. Between gases, such shifts were within about 5% of those of PySCF with all electrons, though each metal had only two or three gases. No larger cell was tried, and no second code has repeated a film.", "lab_check": "Against hydroxyls' measured O 1s shifts in eight crystalline hydroxides and oxyhydroxides, r²SCAN's were 14% (0.16 eV) off on average, mostly too small, which passes our bar of 25%. LAK's and HSE06's were 12% off. In amorphous InGaZnO₄, ZnGa₂O₄ and ZnAl₂O₄, seven separations of O 1s from a metal's line, less the same in that metal's own oxide, were 92% (0.23 eV) off in r²SCAN, which misses that bar, though the sources themselves scatter by 0.1 to 0.3 eV. The shifts of metal–metal bonds in GaSe and InSe had the right sign and were 33% too small, but are too few for a test. No shift at a vacancy or a hydride was checked.", "series": "XPS shifts: added H atoms in amorphous In–Zn oxide (In:Zn = 1:5)", "cell": {"name": "cell 3, site 78", "atoms_with_no_defect": "In12 Zn60 O78", "side_Å": 12.24, "film's_density_g/cm³": 5.92}, "charge": "−1", "hydrogen_is": "a hydroxyl", "atoms_within_4_Å_of_the_defect_or_described_below,_by_their_numbers_in_this_cell,_xyz_in_Å": "H 150: 0.00 0.00 0.00; O 132: -0.75 -0.47 -0.39; O 78: 0.45 1.87 0.18; Zn 27: -0.81 1.35 -1.50; O 77: 0.14 -0.70 2.08; Zn 29: 1.56 -1.40 1.00; Zn 35: -1.63 -1.19 1.23; Zn 54: -0.25 1.31 2.02; Zn 18: 0.02 -1.78 -1.70; In 7: 2.52 0.79 -0.09; O 87: -0.14 0.02 -2.82; O 82: 0.91 -2.89 -0.19; O 142: -3.32 -0.55 0.28; O 138: -2.27 1.31 2.20; Zn 37: -2.94 -1.17 -1.47; O 92: -2.82 1.67 -1.27; O 131: -1.81 -2.70 -1.80; Zn 12: -3.44 1.44 0.57; Zn 62: 0.40 3.79 0.36; O 122: -1.87 -3.07 1.41; Zn 44: 1.47 0.66 -3.65", "about_this_form": ["A wider search in r²SCAN has since found a lower form at this site and charge.", "Its H is bonded as at charge +1, and metals nearby trap the two further electrons. Except in Ga-rich films with no In, such forms nearly always lie over their site's form at +1 in HSE06, even with the Fermi level at the conduction edge.", "The film doesn't go back once this defect is undone, so its changes include a lasting rearrangement."], "atoms": [{"line": "O 1s of atom 132", "is": "a hydroxyl's O", "neighbours_(and_how_many_O_each_metal_has)": "Zn at 1.98 Å (4 O), Zn at 2.01 Å (5 O), Zn at 2.14 Å (5 O); H at 0.968 Å", "from_the_defect_Å": 0.97, "in_the_perfect_film": "Zn at 1.93 Å (4 O), Zn at 2.02 Å (4 O), In at 2.02 Å (5 O)", "moved_from_there_Å": 2.9, "initial-state_shift_in_r²SCAN_eV": 0.27, "of_which_the_change_from_the_perfect_film_eV": 0.47, "shift_with_the_hole_eV": {"r²SCAN": 1.0, "LAK": 1.11, "HSE06": 0.98}}, {"line": "In 3d of atom 7", "is": "a metal with a share of the trapped electrons", "neighbours": "O at 2.13, 2.17 and 2.35 Å; nearest metal Zn at 2.64 Å", "from_the_defect_Å": 2.64, "in_the_perfect_film": "O at 2.02, 2.11, 2.17, 2.24 and 2.25 Å; nearest metal Zn at 3.02 Å", "moved_from_there_Å": 0.7, "s_electrons_gained_in_r²SCAN": 0.24, "initial-state_shift_in_r²SCAN_eV": 0.59, "of_which_the_change_from_the_perfect_film_eV": 0.38, "shift_with_the_hole_eV": {"r²SCAN": 0.05, "LAK": 0.06, "HSE06": 0.11}}], "other_atoms_within_4_Å": {"columns": "the atom (and its neighbours), its distance from the defect in Å, its initial-state shift in r²SCAN, and the change in that from the perfect film, in eV", "rows": ["O 78 (InZn3) 1.93 0.26 -0.49", "Zn 27 (5 O, was 4 O) 2.17 -0.27 -0.32", "O 77 (Zn4) 2.20 0.06 -0.53", "Zn 29 (3 O, was 4 O) 2.32 0.86 0.68", "Zn 35 (4 O, was 3 O) 2.37 0.06 -0.71", "Zn 54 (4 O) 2.42 0.16 0.04", "Zn 18 (5 O, was 4 O) 2.47 -0.34 -0.28", "O 87 (Zn4) 2.82 -0.50 -0.58", "O 82 (Zn4) 3.04 0.07 0.05", "O 142 (Zn4) 3.38 -0.29 -0.45", "O 138 (Zn4) 3.42 0.22 0.02", "Zn 37 (3 O, was 4 O) 3.49 0.61 0.04", "O 92 (Zn4) 3.52 -0.18 -0.11", "O 131 (Zn4) 3.71 0.06 -0.06", "Zn 12 (4 O, was 5 O) 3.77 -0.19 -0.17", "Zn 62 (4 O) 3.82 -0.06 -0.18", "O 122 (Zn4) 3.87 -0.23 -0.07", "Zn 44 (4 O) 3.99 0.17 -0.31"]}, "initial-state_shifts_in_r²SCAN_of_the_cell's_77_O_other_than_a_hydroxyl's": {"mean_change_from_the_perfect_film_of_the_9_within_4_Å_eV": -0.25, "greatest_eV": {"here": 0.71, "at_the_same_sites_in_the_perfect_film": 0.75}, "number_over_+0.8_eV": {"here": 0, "at_the_same_sites_in_the_perfect_film": 0}}, "rough_addition_to_the_shifts_beside_the_defect_if_it_were_alone,_with_no_background_or_free_carriers,_as_a_point_charge_in_the_film's_calculated_static_permittivity_eV": -0.23, "mean_seconds_for_one_hole_on_16_vCPUs,_with_the_last_two_starting_from_r²SCAN's_orbitals": {"the start in PBEsol": 156, "r²SCAN": 246, "LAK": 336, "HSE06": 1699}, "run_times": ["r²SCAN ground state, with core levels and field gradients, in VASP, 2 runs (150 to 151 atoms): 383 to 404 s each on 16 vCPUs (AMD EPYC).", "single points with a core hole in r²SCAN, then LAK, then HSE06, in VASP, 2 runs (151 atoms): 2,376 to 2,501 s each on 16 vCPUs (AMD EPYC, Intel Xeon).", "LAK ground state, with core levels and field gradients, in VASP (151 atoms): 408 s on 16 vCPUs (Intel Xeon).", "HSE06 ground state, with core levels and field gradients, in VASP (151 atoms): 2,354 s on 16 vCPUs (AMD EPYC)."]}